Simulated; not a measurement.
{"formula": "ScSnTaO6", "space_group": "P4_2nm", "property": "Raman spectrum", "method": {"name": "harmonic modes at Γ, from force constants, Born charges and Raman tensors by perturbation theory in r²SCAN, with Placzek's formula for a powder's areas at 532 nm and 300 K, off resonance", "program": "The DFT code, with our own scripts for the modes, their symmetries and their areas", "known_error": "In our tests on 40 insulators, half of 110 measured Raman lines were met within 1.4%, and nine in ten within 7%; the line of largest area was the one that is measured strongest in 8 of 10 crystals (whose spectra we took from memory), and no efficiency was set against a measured one."}, "notes": ["Strongest means of largest area. Widths aren't calculated, and a narrow line may stand taller.", "Only a few kinds of bond are examined in naming a mode's motion, so it may also stretch others.", "Polar modes are given at their transverse frequencies, with only the Raman area that is scattered within about 15 cm⁻¹ of those. Their longitudinal and oblique waves scatter at other frequencies, and are left out of the lines, the total and the shares.", "The values leave out spin–orbit coupling.", "The remaining notes are on the crystal's structure and ground state.", "In a wide-gap oxide of Ti, V, Nb, Ta, Mo or W, the gap in r²SCAN is typically 0 to 15% below the measured edge of absorption, by our tests."], "caution": "Some of these results are doubtful; see the notes after them.", "structure": {"cell": {"a": 4.769, "c": 9.457}, "sites": [["Sc", "2a", 0, 0, 0], ["Sn", "2a", 0, 0, 0.3318], ["Ta", "2a", 0, 0, 0.6678], ["O", "4c", 0.1896, 0.1896, 0.5038], ["O", "4c", 0.1945, 0.1945, 0.8228], ["O", "4c", 0.2036, 0.2036, 0.1693]], "relaxed_in": "r²SCAN", "starting_structure": "a calculated one from the Alexandria database"}, "values": {"lines_allowed_by_symmetry": 34, "strongest_line_cm-1": 440, "strongest_line_percent_of_area": 29, "strongest_line_efficiency_1e-9_per_cm_per_sr": 140, "total_efficiency_1e-9_per_cm_per_sr": 490, "lines": [{"frequency_cm-1": 80, "symmetry": "E", "area_percent_of_strongest": 2, "kinetic_energy_and_motion": "Ta 70%, Sn 22%"}, {"frequency_cm-1": 130, "symmetry": "E", "area_percent_of_strongest": 1, "kinetic_energy_and_motion": "Sn 46%, Sc 41%"}, {"frequency_cm-1": 130, "symmetry": "B1", "area_percent_of_strongest": "<1", "kinetic_energy_and_motion": "O 100%"}, {"frequency_cm-1": 135, "symmetry": "B2", "area_percent_of_strongest": 2, "kinetic_energy_and_motion": "Ta 55%, Sn 27%"}, {"frequency_cm-1": 202, "symmetry": "E", "area_percent_of_strongest": 10, "kinetic_energy_and_motion": "Ta 47%, Sn 42%"}, {"frequency_cm-1": 223, "symmetry": "B2", "area_percent_of_strongest": "<1", "kinetic_energy_and_motion": "Sn 51%, Ta 33%"}, {"frequency_cm-1": 229, "symmetry": "E", "area_percent_of_strongest": "<1", "kinetic_energy_and_motion": "O 81%"}, {"frequency_cm-1": 246, "symmetry": "E", "area_percent_of_strongest": 8, "kinetic_energy_and_motion": "Sc 42%, O 32%, Sn 17%"}, {"frequency_cm-1": 257, "symmetry": "A1", "area_percent_of_strongest": 3, "kinetic_energy_and_motion": "Ta 51%, Sn 42%"}, {"frequency_cm-1": 277, "symmetry": "E", "area_percent_of_strongest": "<1", "kinetic_energy_and_motion": "O 85%"}, {"frequency_cm-1": 293, "symmetry": "E", "area_percent_of_strongest": "<1", "kinetic_energy_and_motion": "O 74%, Sc 21%"}, {"frequency_cm-1": 304, "symmetry": "E", "area_percent_of_strongest": 1, "kinetic_energy_and_motion": "Sc 60%, Sn 19%, Ta 16%"}, {"frequency_cm-1": 321, "symmetry": "B1", "area_percent_of_strongest": "<1", "kinetic_energy_and_motion": "O 100%"}, {"frequency_cm-1": 325, "symmetry": "B2", "area_percent_of_strongest": "<1", "kinetic_energy_and_motion": "Sc 68%, O 19%"}, {"frequency_cm-1": 335, "symmetry": "A1", "area_percent_of_strongest": 3, "kinetic_energy_and_motion": "Sc 73%, Sn 15%"}, {"frequency_cm-1": 342, "symmetry": "A1", "area_percent_of_strongest": 8, "kinetic_energy_and_motion": "O 69%, Sc 17%"}, {"frequency_cm-1": 382, "symmetry": "B1", "area_percent_of_strongest": 6, "kinetic_energy_and_motion": "O 100%"}, {"frequency_cm-1": 412, "symmetry": "E", "area_percent_of_strongest": 7, "kinetic_energy_and_motion": "O 94%"}, {"frequency_cm-1": 440, "symmetry": "E", "area_percent_of_strongest": 100, "kinetic_energy_and_motion": "O 99%"}, {"frequency_cm-1": 462, "symmetry": "B2", "area_percent_of_strongest": "<1", "kinetic_energy_and_motion": "O 92%"}, {"frequency_cm-1": 466, "symmetry": "E", "area_percent_of_strongest": 5, "kinetic_energy_and_motion": "O 96%; stretches Sn–O"}, {"frequency_cm-1": 482, "symmetry": "E", "area_percent_of_strongest": "<1", "kinetic_energy_and_motion": "O 95%; stretches Ta–O"}, {"frequency_cm-1": 508, "symmetry": "A1", "area_percent_of_strongest": 29, "kinetic_energy_and_motion": "O 99%"}, {"frequency_cm-1": 523, "symmetry": "E", "area_percent_of_strongest": 2, "kinetic_energy_and_motion": "O 97%; stretches Sn–O and Ta–O"}, {"frequency_cm-1": 546, "symmetry": "A1", "area_percent_of_strongest": 18, "kinetic_energy_and_motion": "O 99%; stretches Sn–O"}, {"frequency_cm-1": 549, "symmetry": "B2", "area_percent_of_strongest": 6, "kinetic_energy_and_motion": "O 96%"}, {"frequency_cm-1": 615, "symmetry": "E", "area_percent_of_strongest": 7, "kinetic_energy_and_motion": "O 97%; stretches Sn–O and Ta–O"}, {"frequency_cm-1": 623, "symmetry": "B2", "area_percent_of_strongest": 2, "kinetic_energy_and_motion": "O 99%; stretches Ta–O and Sn–O"}, {"frequency_cm-1": 625, "symmetry": "A1", "area_percent_of_strongest": 93, "kinetic_energy_and_motion": "O 100%; stretches Ta–O"}, {"frequency_cm-1": 666, "symmetry": "B2", "area_percent_of_strongest": "<1", "kinetic_energy_and_motion": "O 87%; stretches Sn–O"}, {"frequency_cm-1": 676, "symmetry": "A1", "area_percent_of_strongest": 25, "kinetic_energy_and_motion": "O 99%; stretches Sn–O"}, {"frequency_cm-1": 701, "symmetry": "B2", "area_percent_of_strongest": 5, "kinetic_energy_and_motion": "O 88%; stretches Ta–O"}, {"frequency_cm-1": 798, "symmetry": "A1", "area_percent_of_strongest": 4, "kinetic_energy_and_motion": "O 100%; stretches Ta–O"}, {"frequency_cm-1": 823, "symmetry": "B2", "area_percent_of_strongest": "<1", "kinetic_energy_and_motion": "O 99%; stretches Ta–O and Sn–O"}], "optical_modes_by_where_symmetry_allows_them": {"Raman": "3B1 + 9B2", "Raman and infrared": "8A1 + 14E", "neither Raman nor infrared": "3A2"}, "mean_electronic_permittivity": 4.53}, "ground_state": {"method": "r²SCAN", "program": "dft", "energy_above_hull_meV_per_atom": 36, "magnetic_order": "none"}, "notes_on_the_results": {"notes": ["The line at 625 cm⁻¹ is 93% as strong as the strongest, so a small error could make them change places.", "For the three strongest lines, the sites with at least 15% of the kinetic energy are: O1 (48%) and O3 (41%) in the E line at 440 cm⁻¹; O3 (57%), O1 (24%) and O2 (19%) in the A1 line at 625 cm⁻¹; O3 (69%) and O1 (23%) in the A1 line at 508 cm⁻¹. An element's sites are numbered in the structure's order.", "A separate calculation of its harmonic spectrum, by frozen waves, found no imaginary mode at its own wavevectors."]}, "run_times": {"this_property": ["r²SCAN DFPT Γ-point phonons, permittivity and Born charges with their ground state (18 atoms, 75 k-points, further k-points of its own for the field's response): 27 s on 16 vCPUs (AMD EPYC).", "r²SCAN DFPT Raman tensors and χ⁽²⁾ with their ground state (18 atoms, 32 k-points, 75-point k-mesh for the density and further k-points of its own for the field's response): 47 s on 16 vCPUs (AMD EPYC).", "Together these used 20 vCPU-minutes."]}}